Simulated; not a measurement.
{"formula": "SrIn2TiF8", "space_group": "P2/m", "property": "spin–orbit splittings at the band edges", "method": {"name": "r²SCAN with spin–orbit coupling", "program": "dft", "known_error": "In our tests on 11 semiconductors with no atom heavier than tellurium, r²SCAN's split-off energies were typically 5% under the measured ones (in Carrier and Wei, arXiv:cond-mat/0403409), while its gaps are usually too narrow, and its spin splittings have had only one test against measurement (Sakano et al., arXiv:1205.3005)."}, "notes": ["The bands, and so the gap, were made self-consistent with spin–orbit coupling, with no atom moved.", "The crystal has an inversion, which with time reversal keeps every level twofold, so no band's spins are split.", "Coordinates of k are in the reciprocal axes of the conventional cell.", "The remaining notes are on the crystal's structure and ground state.", "In our tests on five chlorides and bromides, the gap in r²SCAN with a U was up to 1.5 eV too narrow. We have tested no fluoride, whose gap may be several eV too narrow."], "caution": "The crystal's structure or ground state is in some doubt; see the notes after the results.", "values": {"r²SCAN_gap_without_the_coupling_eV": 1.26, "r²SCAN_gap_with_the_coupling_eV": 1.25, "valence_top_at": "zone-boundary point k = (0.5, 0, −0.5)", "conduction_bottom_at": "zone-boundary point k = (0.5, 0, 0)", "valence_spin_splitting_meV": 0, "valence_spin_splitting_coefficient_α_eV_Å": 0, "conduction_spin_splitting_meV": 0, "conduction_spin_splitting_coefficient_α_eV_Å": 0}, "structure": {"cell": {"a": 4.404, "b": 7.228, "c": 6.356, "beta": 94.03}, "sites": [["Sr", "1a", 0, 0, 0], ["In", "2l", 0.5, 0.2577, 0.5], ["Ti", "1b", 0, 0.5, 0], ["F", "2m", 0.4625, 0, 0.2362], ["F", "2n", 0.358, 0.5, 0.1664], ["F", "4o", 0.119, 0.3024, 0.8245]], "relaxed_in": "r²SCAN+U+rVV10 (U = 1.4 eV on Ti)", "starting_structure": "a calculated one from the Alexandria database"}, "ground_state": {"method": "r²SCAN+U+rVV10", "program": "dft", "energy_above_hull_meV_per_atom": 143, "magnetic_order": "none"}, "notes_on_the_results": {"notes": ["Without the coupling, neither edge is a threefold level that lies clear of the other bands, so no split-off energy is given.", "The remaining notes are on the crystal's structure and ground state.", "The crystal's strongest bonds, judged by their lengths, formed layers before its relaxation, and now form a three-dimensional network."]}, "run_times": {"this_property": ["r²SCAN single point, 2 runs (12 atoms): 10 s (48 k-points) and 22 s (200 k-points) on 4 vCPUs (AMD EPYC).", "r²SCAN single point with band energies (12 atoms, 48 k-points, bands at 125 k-points): 9 s on 16 vCPUs (AMD EPYC).", "r²SCAN single point with band energies, 2 runs (12 atoms, 48 k-points): 11 s (bands at 10 k-points) and 15 s (bands at 31 k-points) on 4 vCPUs (AMD EPYC).", "r²SCAN+SOC single point with band energies (12 atoms, 48 k-points, with a search for the band edges over many further k-points): 22 s on 16 vCPUs (AMD EPYC).", "Together these used 12 vCPU-minutes."]}}